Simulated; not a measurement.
{"film": "amorphous Ge₂As₃Se₅", "guest": "K", "method": "Plane-wave PAW DFT in our DFT code, at Γ, in fixed periodic cells with one added atom of the guest. Many starts were proposed by a learned potential, and r²SCAN found every structure here, with a cutoff of 330 eV, coarse grids and a held total spin. Energies are single points at those structures, with a free spin and the program's search for lower electronic states, in r²SCAN, r²SCAN+rVV10 and PBEsol at 570 eV, and in HSE06 and DD-PBE0 at 510 eV. (The cutoffs are smooth, and the program's warnings quote their upper ends, 10% higher.) Another method may prefer another site, spin or path than r²SCAN's. DD-PBE0 is PBE0 with 1/ε∞ of exact exchange, here 0.14. A full shell with a wide gap was tested for a magnetic state only in r²SCAN. There is no spin–orbit coupling, and no thermal or zero-point term. A cell's highest filled and lowest empty Kohn–Sham levels are given where they lie at the guest, shifted for its images, which can put them outside the gap.", "cells": "The film is modelled by 6 periodic cells, with no surface, which were chosen from 10 for a low energy and a wide gap. First a learned NEP potential quenched them from the melt at a median rate of about 0.5 K/ps under 0.3 GPa, and the learned PET-MAD-S 1.6 annealed those. r²SCAN, in an earlier build of our DFT code, then aged each by keeping whichever of over 100 local disturbances lowered it, and r²SCAN+rVV10 relaxed it to zero stress. This record uses 2 of them.", "check_against_measurements": "We found no measured energy of solution or charge level to check these against. In As₂Se₃, cells with Cu, Ag or Au are stablest at −1 at mid-gap, while tracers of all three drift as about +1 in the real glass. In HSE06, +1 lies under 0.1 eV higher (4% of the gap or less). The guest's Bader charge is nearly the same at both, so the glass holds the two further electrons. Ten ions' bonds in silica, two silicate glasses and As₂Se₃ were a mean of 3.7% from those in X-ray absorption, and mostly too long, which missed our mark of 3%. The measured ions have compensating charges nearby, which these lack, and six are in a glass of another composition.", "known_errors": "Cells scatter by a median 0.14 eV, and in 10 trials another seed's first search moved the stablest energy by a mean of 0.15 eV (each about 6% of a typical one), and at worst by 0.65 eV. In cells four times as large, 9 energies at charge +1 moved by a mean of 0.02 eV (about 1%), 16 at +2 by 0.10 eV (2%), and 10 at higher charges by 0.25 eV (5%), and at worst by 0.53 eV. About a tenth of charged sites have a potential that is centred away from the guest, and can be further off. VASP's r²SCAN, at the same structures, differed from 21 energies of solution by a mean of 0.04 eV (1.5%). A search twice as hard found a site over 0.1 eV lower for 16 of 81 charges, and ended that much higher for 3. Real films have rarer and deeper sites, and other defects, than a few small cells do, and their density may differ.", "film_alone": {"atoms_in_a_cell": {"As": 30, "Ge": 20, "Se": 50}, "density_g_per_cm3": 4.48, "r²SCAN_permittivity_at_Γ_as_a_median_of_three_cells": {"static": 9.21, "optical": 6.99}, "gap_at_Γ_eV": {"r²SCAN": 1.32, "r²SCAN+rVV10": 1.31, "PBEsol": 1.06, "HSE06": 1.78, "DD-PBE0": 1.85}, "flaws_summed_over_these_cells": {"As with 4 bonds": 1, "Ge with 3 bonds": 2, "Ge with 2 bonds": 2, "Se with 3 bonds": 3, "Se with 1 bonds": 2}}, "definitions": "An energy of solution is that of moving one atom from its own crystal (bcc K, relaxed in each semilocal method on a dense mesh), or from the vacuum, to the lowest site found in a cell. Any electrons go to or from the middle of that method's gap. A real contact sets another Fermi level, and each eV higher adds the charge × 1 eV, so a negative energy needn't mean that the metal dissolves. A charge is the whole cell's, and needn't be the guest's oxidation state. Its images are corrected by Kumagai and Oba's scheme. Charges from 0 to +1 were tried. A learned potential relaxed over 100 starts in a cell, in its voids and its bonds, and at each charge r²SCAN relaxed the lowest few and some others. The guest replaces no atom, so a slow reaction with the film could end lower. A charge has values only if r²SCAN leaves no loose electron, hole or spin in the film in at least half of the cells, though the film's own bonds may take up or give a pair of electrons. A level under 0 or over the gap lies in a band. Two of the film's atoms count as bonded up to 0.33 Å over their covalent radii's sum, unless both are Si, Ge, B or P and they share two or more N, O or C neighbours. A bond is listed as broken or made only if their distance also changes by over 0.5 Å, and a metal's contacts with metals, Si or Ge aren't listed.", "stablest_charge_at_mid-gap": {"r²SCAN": "+1", "r²SCAN+rVV10": "+1", "PBEsol": "+1", "HSE06": "+1", "DD-PBE0": "+1"}, "its_mean_energy_of_solution_eV": {"from_its_crystal": {"r²SCAN": -2.17, "r²SCAN+rVV10": -2.34, "PBEsol": -2.01}, "from_the_free_atom": {"r²SCAN": -3.01, "r²SCAN+rVV10": -3.26, "PBEsol": -2.94, "HSE06": -2.85, "DD-PBE0": -2.74}}, "references'_moments_μB": {"the_free_atom": 1.0}, "methods_agree_on": {"the_sign_from_its_crystal": true, "the_sign_from_the_free_atom": true}, "by_charge": {"+1": {"mean_from_its_crystal_eV": {"r²SCAN": -2.17, "r²SCAN+rVV10": -2.34, "PBEsol": -2.01}, "mean_from_the_free_atom_eV": {"r²SCAN": -3.01, "r²SCAN+rVV10": -3.26, "PBEsol": -2.94, "HSE06": -2.85, "DD-PBE0": -2.74}, "r²SCAN_lowest_sites": {"cell 1": {"from_its_crystal_eV": -2.32, "charge_correction_in_that_eV": 0.17, "film's_bonds_changed": "none", "neighbours_Å": "Se 3.29, Se 3.32, Se 3.48, Se 3.48, Se 3.51, Se 3.52, Se 3.59, As 3.67", "guest's_Bader_charge_e": 0.84, "cell's_moment_μB": 0, "atoms_within_3.6_Å_of_the_guest_xyz": "Se 2.82 1.58 -0.61; Se 2.36 -1.58 1.72; Se 0.66 1.10 -3.23; Se 0.62 2.89 1.83; Se -2.90 -1.52 1.26; Se -2.37 2.34 -1.15; Se -0.18 0.14 3.58"}, "cell 2": {"from_its_crystal_eV": -2.02, "charge_correction_in_that_eV": 0.18, "film's_bonds_changed": {"broken": {"As–Se": 1}, "made": {"As–Se": 1}}, "neighbours_Å": "Se 3.27, Se 3.33, As 3.40, Se 3.41, Se 3.44, Se 3.59, Se 3.81", "guest's_Bader_charge_e": 0.84, "cell's_moment_μB": 0, "atoms_within_3.6_Å_of_the_guest_xyz": "Se -2.49 1.46 -1.52; Se 0.46 1.15 3.09; As 2.99 -1.47 -0.69; Se -2.99 -0.78 1.44; Se -1.78 -2.42 -1.67; Se 1.29 3.32 -0.50"}}}}, "charges_with_no_value": {"0": "In r²SCAN an electron lies in the film, away from the guest, in most or all of the cells."}, "doubts": ["Some of these results are doubtful; see the notes after them."], "notes_on_the_results": {"doubts": ["At charge +1 in cell 2, the guest binds to or undoes a flaw of the cell's own (Se with 1 bonds, Se with 3 bonds), which may hold some of the charge, and may be rarer in a real film.", "At charge +1 in cell 2, the film ends 0.20 eV lower in r²SCAN once the guest is taken out again, and that gain isn't counted."]}, "run_times": ["the guest's starting places, by geometry alone, 2 runs: 7 to 8 s each on 4 vCPUs (AMD EPYC 9755).", "relaxations with a learned potential, and not DFT, 8 runs (101 atoms): 4 to 25 s each on one shared H100.", "relaxations at each charge, in r²SCAN at the searches' cutoff, in our DFT code, 2 runs (101 atoms): 62 to 66 s each on one H100.", "single points in r²SCAN, then r²SCAN+rVV10, then PBEsol, with the search for lower states, in our DFT code, 4 runs (100 to 101 atoms): 223 to 940 s each on 8 vCPUs (AMD EPYC, AMD EPYC 9755, Intel Xeon).", "single points in HSE06, then DD-PBE0, with the search for lower states, in our DFT code, 2 runs (100 atoms): 1,172 to 3,849 s each on 16 vCPUs (AMD EPYC, Intel Xeon).", "single points in HSE06, then DD-PBE0, with the search for lower states, in our DFT code, 2 runs (101 atoms): 47 to 54 s each on one H100.", "relaxations of the film with the guest taken out, in r²SCAN at the searches' cutoff, in our DFT code, 2 runs (100 atoms): 244 to 252 s each on 4 vCPUs (AMD EPYC 9755).", "single points in r²SCAN, with the search for lower states, in our DFT code (100 atoms): 154 s on 8 vCPUs (AMD EPYC 9755).", "the free atom in r²SCAN, in our DFT code (1 atoms): 40 s on 8 vCPUs (AMD EPYC).", "the free atom in r²SCAN+rVV10, in our DFT code (1 atoms): 37 s on 8 vCPUs (AMD EPYC).", "the free atom in PBEsol, in our DFT code (1 atoms): 19 s on 8 vCPUs (AMD EPYC).", "the free atom in HSE06, in our DFT code (1 atoms): 25 s on 8 vCPUs (AMD EPYC).", "the free atom in DD-PBE0, in our DFT code (1 atoms): 39 s on 8 vCPUs (AMD EPYC 9755).", "the guest's own crystal, relaxed in r²SCAN, in our DFT code (1 atoms): 12 s on 8 vCPUs (AMD EPYC).", "the guest's own crystal, relaxed in r²SCAN+rVV10, in our DFT code (1 atoms): 15 s on 8 vCPUs (AMD EPYC).", "the guest's own crystal, relaxed in PBEsol, in our DFT code (1 atoms): 11 s on 8 vCPUs (AMD EPYC)."]}